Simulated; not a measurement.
{"formula": "RbGeBr2Cl", "space_group": "P4/mmm", "property": "spin–orbit splittings at the band edges", "method": {"name": "r²SCAN with spin–orbit coupling", "program": "dft", "known_error": "In our tests on 11 semiconductors with no atom heavier than tellurium, r²SCAN's split-off energies were typically 5% under the measured ones (in Carrier and Wei, arXiv:cond-mat/0403409), while its gaps are usually too narrow, and its spin splittings have had only one test against measurement (Sakano et al., arXiv:1205.3005)."}, "notes": ["The bands, and so the gap, were made self-consistent with spin–orbit coupling, with no atom moved.", "The crystal has an inversion, which with time reversal keeps every level twofold, so no band's spins are split."], "caution": "Some of these results are doubtful; see the notes after them.", "values": {"r²SCAN_gap_without_the_coupling_eV": 0.42, "r²SCAN_gap_with_the_coupling_eV": 0.31, "valence_top_at": "A", "conduction_bottom_at": "A", "valence_spin_splitting_meV": 0, "valence_spin_splitting_coefficient_α_eV_Å": 0, "conduction_spin_splitting_meV": 0, "conduction_spin_splitting_coefficient_α_eV_Å": 0}, "structure": {"cell": {"a": 5.464, "c": 5.173}, "sites": [["Rb", "1a", 0, 0, 0], ["Ge", "1d", 0.5, 0.5, 0.5], ["Br", "2e", 0, 0.5, 0.5], ["Cl", "1c", 0.5, 0.5, 0]], "relaxed_in": "r²SCAN+rVV10", "starting_structure": "a calculated one from the Alexandria database"}, "ground_state": {"method": "r²SCAN+rVV10", "program": "dft", "energy_above_hull_meV_per_atom": 38, "magnetic_order": "none"}, "notes_on_the_results": {"notes": ["Without the coupling, the conduction edge at A has three levels within 408 meV. With it, the second pair of levels there lies 161 meV higher than the first, and the third 520 meV higher. The closest fit to one threefold level has a split-off energy of 212 meV. That doesn't count as a value, since levels so far apart may be unrelated, and fit by chance.", "Without the coupling, the valence edge isn't a threefold level that lies clear of the other bands, so it gets no split-off energy.", "The remaining notes are on the crystal's structure and ground state.", "In r²SCAN+rVV10, a gap as narrow as this crystal's is often half the real one, or less."]}, "run_times": {"this_property": ["r²SCAN single point, 2 runs (5 atoms): 4 s (250 k-points) and 6 s (54 k-points) on 4 vCPUs.", "r²SCAN single point with band energies, 2 runs (5 atoms, 128 k-points): 3 s (bands at 3 k-points) and 11 s (bands at 98 k-points) on 4 vCPUs.", "r²SCAN+SOC single point with band energies (5 atoms, 96 k-points, with a search for the band edges over many further k-points): 7 s on 16 vCPUs (Intel Xeon).", "Together these used 3.5 vCPU-minutes."]}}